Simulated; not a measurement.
{"material": "amorphous Ti₅₇Nb₄₃ oxide", "family": "optical oxide films and glasses", "design": {"base": "Nb", "second": "Ti", "second_percent": 57, "third": null, "third_percent": 0, "fourth": null, "fourth_percent": 0}, "nominal_atomic_percent": {"Nb": 13.37, "O": 68.9, "Ti": 17.73}, "method": "One cell of this glass, which learned potentials quenched from the melt and DFT then relaxed. One cell's values scatter about the glass's. Springs kept the hot anions from pairing. So fast a quench leaves more disorder than a real glass has, and the composition may really crystallise or unmix. VASP then calculated the cells in r²SCAN+rVV10 at one k-point, without spin. A cell counts as relaxed if no force is over 0.15 eV/Å. A learned potential proposes how the ions follow a strain or a field, and directions in which it slides are pinned. That can leave one cell's modulus a fifth too high. The moduli are Voigt's averages, an upper bound. Neighbours are counted within 1.32 times the cation's usual distance to its three nearest anions, and their means are over the cations. The mean bond length averages each kind of bond's median. The formation energy is from the elements' crystals and molecules, whose runs had their own cutoff and k-meshes, with no correction. The electrons' responses are plain r²SCAN's. The spectrum is of independent electrons on a finer mesh, with the empty bands raised by HSE06's shift. Tauc's line is fitted where α is 30,000 to 200,000 per cm, and no gap is given where it ends well below the cells' lowest transitions. The index is at 633 nm, from ε∞ in a finite field, with that spectrum's dispersion.", "check_against_measurements": {"summary": "Against measurements on dense films and bulk glasses of oxides and oxynitrides, this method's mean error, and its root-mean-square error in a change, were: density 1% low and 5% (45 cases); Young's modulus 18% low and 21% (29 cases); index 1% high and 3% (34 cases); dielectric constant κ 3% low and 37% (76 cases); Tauc gap 13% low and 23% (31 cases, and 1 with no value). Over amorphous materials of all sorts, they were 1% high and 2% for 50 bond lengths, and 1% high and 13% for 53 coordination numbers. No formation energy or thermal conductivity was compared.", "properties": {"density": {"bar": "met", "least_change_taken_as_resolved": "12%"}, "Young's modulus": {"bar": "missed, with an error in a change of 21% (23% among films), against a bar of 11% and 64% for predicting no change", "least_change_taken_as_resolved": "26%"}, "refractive index": {"bar": "missed, with an error in a change of 4.1% among films, against a bar of 3.5% and 19% for predicting no change", "least_change_taken_as_resolved": "7%"}, "dielectric constant κ": {"bar": "missed, with an error in a change of 37% (45% among films), against a bar of 15% and 90% for predicting no change", "least_change_taken_as_resolved": "57%"}, "Tauc gap": {"bar": "missed, with an error in a change of 23%, against a bar of 9% and 39% for predicting no change", "least_change_taken_as_resolved": "26%"}, "mean bond length": {"bar": "missed, with an error in a change of 2.7% among films, against a bar of 2% and 22% for predicting no change", "least_change_taken_as_resolved": "4%"}, "mean coordination number": {"bar": "missed, with an error in a change of 13% (15% among films), against a bar of 10% and 69% for predicting no change", "least_change_taken_as_resolved": "17%"}}}, "atoms_in_the_cell": {"Nb": 14, "O": 71, "Ti": 18}, "density_g_per_cm3": 4.107, "youngs_modulus_gpa": 86.025, "mean_coordination": 5.469, "mean_bond_length_angstrom": 1.94, "formation_energy_ev_per_atom": -3.071, "static_dielectric_constant": 25.05, "refractive_index": 2.284, "tauc_gap_ev": 4.151, "bulk_modulus_gpa": 75.515, "shear_modulus_gpa": 32.83, "electronic_dielectric_constant": 4.92, "hse06_gap_between_levels_at_gamma_ev": 4.088, "failures": [], "structure_from_the_learned_potential": {"cubic_cell_side_angstrom": 11.058, "positions_angstrom": {"Nb": [[7.43, 1.363, 0.859], [8.729, 6.967, 3.469], [5.573, 3.586, 7.147], [2.417, 8.015, 3.323], [4.791, 3.723, 10.785], [4.313, 10.218, 0.687], [1.564, 0.744, 10.04], [9.722, 1.897, 8.391], [7.222, 0.32, 6.319], [4.499, 3.14, 2.835], [0.464, 4.087, 6.775], [10.516, 9.655, 5.433], [0.527, 1.603, 1.864], [11.018, 9.305, 8.561]], "O": [[0.254, 3.175, 8.626], [4.996, 3.239, 8.906], [8.113, 1.513, 5.115], [4.041, 8.766, 10.46], [8.785, 2.884, 9.561], [3.267, 0.125, 5.799], [8.355, 5.807, 4.86], [3.965, 2.923, 6.36], [7.018, 9.699, 7.332], [7.11, 0.456, 2.434], [7.307, 4.402, 8.11], [1.168, 9.13, 4.591], [1.332, 2.289, 6.461], [2.672, 7.467, 6.343], [2.928, 0.29, 0.221], [9.941, 8.059, 4.29], [2.745, 3.853, 3.257], [6.967, 4.013, 5.793], [9.764, 2.813, 6.716], [9.978, 8.043, 0.548], [8.821, 3.545, 3.633], [4.322, 2.425, 1.04], [3.38, 9.438, 7.814], [1.892, 5.017, 5.714], [1.32, 6.43, 3.316], [4.651, 4.861, 1.373], [0.908, 9.906, 6.916], [6.483, 2.989, 2.666], [11.046, 3.746, 4.834], [9.782, 5.965, 2.231], [0.304, 5.42, 10.735], [3.618, 9.154, 4.55], [7.759, 6.971, 7.168], [6.117, 10.575, 4.807], [0.292, 3.645, 2.219], [3.72, 6.813, 8.902], [9.762, 8.84, 7.044], [4.68, 10.241, 2.498], [1.986, 1.148, 2.645], [1.753, 4.96, 8.16], [10.929, 0.436, 8.984], [4.022, 7.019, 3.258], [6.072, 1.578, 6.967], [0.1, 0.022, 0.68], [6.651, 2.941, 10.965], [4.433, 1.622, 3.885], [1.492, 9.826, 9.782], [8.384, 0.045, 11.022], [2.664, 1.299, 8.682], [8.576, 0.628, 7.679], [7.131, 5.748, 2.685], [0.945, 7.753, 8.709], [10.358, 1.335, 3.239], [2.428, 8.838, 1.772], [9.173, 9.94, 2.291], [1.049, 2.368, 10.96], [5.718, 0.123, 0.132], [10.093, 5.326, 7.022], [5.168, 4.671, 3.901], [4.734, 5.306, 6.908], [8.563, 10.063, 5.031], [8.675, 4.706, 0.551], [10.572, 0.441, 5.487], [9.361, 9.184, 9.459], [9.058, 2.287, 1.223], [8.744, 6.108, 9.702], [6.624, 8.038, 9.437], [7.317, 8.27, 3.19], [2.99, 4.201, 10.398], [5.55, 7.396, 0.911], [5.962, 5.351, 10.239]], "Ti": [[4.447, 10.863, 4.22], [7.698, 10.042, 3.433], [5.347, 6.252, 2.319], [7.007, 4.278, 3.893], [9.7, 9.903, 0.601], [7.732, 4.542, 9.977], [3.062, 5.924, 7.14], [9.809, 6.279, 0.155], [2.766, 8.425, 9.098], [7.948, 8.478, 8.187], [2.871, 1.6, 6.83], [1.265, 4.169, 9.896], [9.535, 3.899, 2.032], [9.806, 2.081, 4.814], [2.576, 9.33, 6.112], [5.305, 7.178, 10.163], [1.321, 4.685, 3.841], [8.272, 5.338, 6.742]]}}, "structure_relaxed_by_dft": {"cubic_cell_side_angstrom": 11.007, "positions_angstrom": {"Nb": [[7.258, 1.282, 0.846], [8.741, 7.044, 3.146], [5.605, 3.631, 7.095], [2.384, 7.981, 3.275], [4.757, 3.799, 10.763], [4.332, 9.904, 0.683], [1.717, 0.663, 9.976], [9.733, 1.85, 8.348], [7.171, 0.256, 6.397], [4.546, 3.188, 2.834], [0.466, 4.1, 6.703], [10.396, 9.563, 5.405], [0.706, 1.461, 1.836], [10.969, 9.25, 8.591]], "O": [[0.157, 3.243, 8.63], [4.953, 3.453, 8.848], [8.054, 1.367, 5.04], [4.017, 8.756, 10.121], [8.627, 2.731, 9.442], [3.098, 0.223, 5.599], [8.241, 5.922, 4.673], [3.999, 2.885, 6.31], [6.943, 9.682, 7.5], [6.941, 0.519, 2.485], [7.314, 4.466, 8.042], [1.132, 9.005, 4.548], [1.313, 2.309, 6.511], [2.592, 7.559, 6.67], [2.965, 0.147, 0.287], [9.874, 8.001, 4.205], [2.771, 3.809, 3.335], [6.99, 4.05, 5.711], [9.75, 2.749, 6.63], [9.358, 7.811, 1.147], [8.746, 3.501, 3.678], [4.282, 2.465, 1.056], [3.444, 9.641, 7.641], [1.867, 5.092, 5.665], [1.328, 6.402, 3.177], [4.554, 4.959, 1.38], [0.824, 9.878, 6.861], [6.489, 3.133, 2.54], [0.028, 3.732, 4.769], [9.78, 5.625, 2.314], [0.324, 5.488, 10.708], [3.578, 9.097, 4.547], [7.686, 7.0, 7.149], [6.018, 10.543, 4.897], [0.457, 3.608, 2.088], [3.818, 6.706, 8.814], [9.673, 8.804, 7.125], [4.695, 10.122, 2.509], [2.043, 0.928, 2.792], [1.778, 4.909, 8.124], [10.933, 0.423, 9.036], [4.008, 6.995, 3.36], [6.156, 1.643, 7.049], [0.107, 10.882, 0.774], [6.546, 2.891, 10.846], [4.549, 1.657, 3.857], [1.643, 9.758, 9.585], [8.279, 10.868, 0.061], [2.781, 1.35, 8.659], [8.719, 0.507, 7.547], [7.08, 5.876, 2.475], [0.929, 7.694, 8.691], [10.315, 1.66, 3.05], [2.503, 8.744, 1.679], [9.179, 10.108, 2.509], [1.121, 2.26, 10.925], [5.676, 10.974, 0.137], [10.019, 5.318, 6.898], [5.209, 4.749, 3.882], [4.729, 5.309, 6.719], [8.431, 9.887, 5.172], [8.771, 4.466, 0.514], [10.524, 0.37, 5.166], [9.428, 8.952, 9.645], [8.888, 2.133, 1.121], [8.675, 6.05, 9.763], [6.659, 7.975, 9.509], [7.257, 8.373, 3.073], [2.937, 4.198, 10.397], [5.233, 7.682, 0.933], [6.001, 5.386, 10.329]], "Ti": [[4.392, 10.852, 4.141], [7.59, 10.078, 3.521], [5.277, 6.382, 2.262], [7.023, 4.451, 3.805], [9.555, 9.802, 0.799], [7.687, 4.454, 9.916], [3.037, 5.845, 7.04], [9.692, 6.11, 0.28], [2.815, 8.34, 8.707], [7.953, 8.42, 8.243], [2.879, 1.61, 6.786], [1.231, 4.186, 9.872], [9.579, 3.596, 2.078], [9.685, 2.072, 4.789], [2.528, 9.406, 6.037], [5.234, 7.181, 10.088], [1.261, 4.625, 3.651], [8.215, 5.413, 6.559]]}}, "run_times": ["melt and quench on the learned potential PET-MAD-S 1.6 (with VASP's single points, to correct its pressure), 6 runs (96 to 103 atoms): 5,205 to 5,904 s each on 4 vCPUs (AMD EPYC).", "r²SCAN+rVV10 relaxation in VASP, 6 runs (96 to 103 atoms): 437 to 1,441 s each on 16 vCPUs (AMD EPYC, Intel Xeon).", "r²SCAN response to a field in VASP, 4 runs (96 to 103 atoms): 1,576 to 2,802 s each on 16 vCPUs (AMD EPYC, Intel Xeon).", "r²SCAN+rVV10 force constants in VASP, 4 runs (96 to 103 atoms): 619 to 1,651 s each on 16 vCPUs (AMD EPYC, Intel Xeon).", "r²SCAN+rVV10 elastic constants in VASP, 5 runs (103 atoms): 1,748 to 3,367 s each on 16 vCPUs (AMD EPYC).", "HSE06 levels in VASP, 4 runs (96 to 103 atoms): 172 to 397 s each on 16 vCPUs (AMD EPYC, Intel Xeon).", "r²SCAN optical spectrum in VASP, 4 runs (96 to 103 atoms): 699 to 1,243 s each on 16 vCPUs (AMD EPYC, Intel Xeon).", "r²SCAN+rVV10 elastic constants in VASP, with no result: 960 s on 16 vCPUs (AMD EPYC)."]}